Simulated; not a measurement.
{"formula": "ZnCo2O4", "space_group": "Fd-3m", "property": "relaxed structure and ground state", "method": {"name": "optB88-vdW", "program": "VASP 6.6.1", "in_general": "The crystal is relaxed with density functional theory in VASP, a plane-wave PAW code, using optB88-vdW, a nonlocal van der Waals functional, with spin. DFT starts from a learned potential's guess (PET-MAD or PET-OMat) where that lies near the starting structure, and from the starting structure too where the guess goes far. A few collinear magnetic orders are tried wherever a moment survives, and the relaxation keeps the starting symmetry unless such an order lowers it. All this is at 0 K, for perfectly ordered crystals, without zero-point energy, spin–orbit coupling or a Hubbard U. VASP gives the energies, forces and stresses, and our own optimiser moves the atoms and the cell, with the stress corrected for the finite cutoff."}, "structure": {"origin_choice": 2, "cell": {"a": 8.13}, "sites": [["Zn", "8a", 0.125, 0.125, 0.125], ["Co", "16d", 0.5, 0.5, 0.5], ["O", "32e", 0.2644, 0.2644, 0.2644]], "relaxed_in": "optB88-vdW", "starting_structure": "a calculated one from the Materials Project", "before_relaxation": {"space_group": "Fd-3m", "origin_choice": 2, "cell": {"a": 8.067}, "sites": [["Zn", "8a", 0.125, 0.125, 0.125], ["Co", "16d", 0.5, 0.5, 0.5], ["O", "32e", 0.2641, 0.2641, 0.2641]]}}, "values": {"volume_Å3_per_atom": 9.59, "density_g_per_cm3": 6.11, "formation_energy_eV_per_atom": -1.469, "band_gap_eV": 0.89, "least_direct_gap_eV": 0.89, "magnetic_order": "none"}, "notes_on_the_results": {"notes": ["Relaxed ZnCo₂O₄: space group Fd-3m, 14 atoms in the primitive cell, 9.59 Å³ per atom, 6.11 g/cm³", "Neighbours: Zn has 4 O at 1.96 Å [ZnO₄ tetrahedron]. Co has 6 O at 1.92 Å [CoO₆ octahedron, angles 83 to 97°]. O has 3 Co at 1.92 Å and 1 Zn at 1.96 Å. The shortest Co–Co distance is 2.87 Å, Zn–Co 3.37 Å and Zn–Zn 3.52 Å.", "Formation energy: −1.469 eV per atom, from hcp Zn (space group P6_3/mmc), ferromagnetic hcp Co (space group P6_3/mmc) and O₂ molecules.", "Magnetism: no moments. No lower state came from starting with parallel spins.", "Band gap (optB88-vdW): 0.89 eV, direct, at a point near k = (0.92, 0, 0). Here k is in the reciprocal axes of the conventional cell."]}, "run_times": {"this_calculation": ["VASP, optB88-vdW single point, 4 runs (14 atoms): from 42 s (4×4×4 k-mesh, light settings) to 86 s (6×6×6 k-mesh) on 16 vCPUs, summing to 4.5 min.", "The learned potential PET-OMat, finite-difference Hessian to precondition DFT's relaxation (14 atoms): 19 s on 4 vCPUs (AMD EPYC).", "VASP, optB88-vdW relaxation (14 atoms, 4×4×4 k-mesh, 3 steps): 2.0 min on 16 vCPUs (Intel Xeon).", "VASP, optB88-vdW single point, with its SCF unconverged, 2 runs (14 atoms, 5×5×5 k-mesh, spin-polarised, light settings): 28 to 35 min each on 16 vCPUs (AMD EPYC).", "VASP, check of an input that wasn't run, unfinished: 2 s on 16 vCPUs (AMD EPYC).", "VASP, optB88-vdW single point with band energies (14 atoms, 6×6×6 k-mesh, bands at 84 k-points): 4.1 min on 16 vCPUs (AMD EPYC).", "Together these used 20 vCPU-hours."]}}